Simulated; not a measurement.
{"formula": "Fr2NpBr6", "space_group": "Fm-3m", "property": "magnetic ground state among collinear orders", "method": {"name": "r²SCAN+U (U = 1 eV on Np)", "program": "dft", "known_error": "Our tests don't give its error for the magnetic order of a compound of Np or Pu, and it can choose the wrong order, or give one to a crystal that really has none."}, "notes": ["The moments are spins alone, and a site's is that within a sphere whose radius is about 0.4 of its atom's shortest bond.", "The values with spin–orbit coupling rest on a further run, with no atom moved and the spins started along c. All the others leave it out. A small change in an actinide's spin doesn't show that the coupling matters little.", "Nearly all the compounds of Fr from which the hull is built are copies of like elements' compounds, so a missing competing phase is likelier than usual.", "The moments on neptunium are the spins alone, without the orbital moment, which opposes the spin and is usually as large or larger. The real moments on neptunium, and their order, may be quite different, or they may vanish.", "With spin–orbit coupling a gap in r²SCAN+U is usually too narrow, so it needn't be nearer the real one than the gap without."], "caution": "Some of these results are doubtful; see the notes after them.", "structure": {"cell": {"a": 11.304}, "sites": [["Fr", "8c", 0.25, 0.25, 0.25], ["Np", "4a", 0, 0, 0], ["Br", "24e", 0.2452, 0, 0]], "relaxed_in": "r²SCAN+U (U = 1 eV on Np)", "starting_structure": "a guess, made by putting other elements into another crystal's structure, with its cell estimated from like compounds, by learned potentials and a fit to DFT's volumes"}, "values": {"magnetic_order": "antiferromagnetic", "kind_of_order_is_decided_in_this_method": false, "net_moment_μB_per_formula_unit": 0.0, "site_moments_μB": {"Np": [2.99, -2.99]}, "with_spin_orbit": {"sizes_of_spin_moments_μB": {"Np": 2.84}}, "without_it_on_the_same_k_points": {"sizes_of_spin_moments_μB": {"Np": 2.99}}, "list_of_orders": [{"order": "the ground state's order (spins opposed in 2/3 of the Np–Np pairs at 7.99 Å)", "energy_meV_per_magnetic_atom": -0.5}, {"order": "spins opposed in half of the Np–Np pairs at 7.99 Å", "energy_meV_per_magnetic_atom": -0.3}, {"order": "parallel spins", "energy_meV_per_magnetic_atom": 0}, {"order": "no moments", "energy_meV_per_magnetic_atom": 2846}]}, "ground_state": {"method": "r²SCAN+U", "program": "dft", "energy_above_hull_meV_per_atom": 0}, "notes_on_the_results": {"notes": ["By their coarse meshes of k-points, the list's energies can be several meV off.", "The magnetic order is undecided, since the lowest states are too close to rank with confidence. One of them has a net moment of 3.0 μB per formula unit, and the values are for another. Spins are opposed in 2/3 of the Np–Np pairs at 7.99 Å and in none at 11.30 Å. The spins form alternating (100) layers, 5.7 Å apart. With its spins parallel, the net moment is 3.00 μB per formula unit, which counts the spin outside the spheres too. The spins lie 8.0 Å or more apart and hardly couple, so they would be paramagnetic at all but the lowest temperatures.", "This is the lowest state found from four collinear starts. The list's distances and energies, per Np, are from rougher runs with fewer k-points, on the structure relaxed from parallel spins. With the full k-points, and relaxed only where that promised a gain, this state lies 0.5 meV per Np below parallel spins. Relaxing this order promised next to no gain, so its structure is the one to which the parallel start relaxed. The gap depends on the order: in r²SCAN+U and on the same k-points, another state, with a net moment of 3.0 μB per formula unit, has a gap that is 0.12 eV narrower. In the list, the state at +2846 is a metal.", "The electrons with a U may settle in several states, and this is the lowest that a search found in this cell."]}}